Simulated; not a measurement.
{"formula": "Sr2ScRuO6", "space_group": "C2/m", "property": "dielectric response", "method": {"name": "r²SCAN finite displacements for the vibrations and the Born charges, by forces and Berry phases, and HSE06 perturbation theory for the electronic permittivity, at 0 K, in its magnetic order and averaged over that order's domains", "program": "dft", "known_error": "In our tests of this method on magnetic insulators in which HSE06 gave a value, most of them with a U, the electronic permittivity was typically 5% from the measured one (12 crystals, whose mean errors reached 10%), and the static one typically 7% (15, many measured at room temperature, whose mean errors reached 21%), but no tested crystal had a moment on a 4d or 5d metal."}, "notes": ["Perturbation theory here doesn't take r²SCAN with spin, so the electronic permittivity is HSE06's, on the same structure.", "The indices and the reflectance, at normal incidence, hold well below the gap and above the vibrations, and the polarisability is by Clausius and Mossotti's relation. A single permittivity is a mean over directions, and the single index and the reflectance follow from the mean electronic permittivity. The principal indices are listed lowest first, and the birefringence is their spread.", "Tensors have x along a and y in the plane of a and b, and a Born tensor is that of the atom at its site's listed position, with a row for each direction of the field. An element's sites are numbered in the structure's order.", "The listed frequencies are harmonic, at Γ and transverse, with each degenerate set given once. Stability away from Γ wasn't calculated.", "The remaining notes are on the crystal's structure and ground state.", "r²SCAN can choose the wrong magnetic order, or give one to a crystal that really has none."], "caution": "Some of these results are doubtful; see the notes after them.", "structure": {"cell": {"a": 9.744, "b": 5.624, "c": 5.665, "beta": 125.4}, "sites": [["Sr", "4i", 0.2494, 0, 0.7463], ["Sc", "2a", 0, 0, 0], ["Ru", "2d", 0, 0.5, 0.5], ["O", "4i", 0.2583, 0, 0.2051], ["O", "8j", 0.0279, 0.2572, 0.2866]], "relaxed_in": "r²SCAN", "starting_structure": "a calculated one, made by putting other elements into a structure from the Materials Project or the Crystallography Open Database and relaxing it with the learned potential PET-OMat"}, "values": {"static_permittivity": 27.4, "electronic_permittivity": 5.19, "ionic_permittivity": 22.2, "refractive_index": 2.28, "principal_refractive_indices": [2.272, 2.281, 2.283], "birefringence": 0.011, "reflectance_below_the_gap": 0.152, "electronic_polarisability_Å3_per_formula_unit": 17.6, "static_permittivity_tensor": [[27.3, 0, 1.8], [0, 29.4, 0], [1.8, 0, 25.4]], "electronic_permittivity_tensor": [[5.18, 0, -0.03], [0, 5.2, 0], [-0.03, 0, 5.19]], "born_charges_e": [{"site": "Sr", "mean": 2.5, "tensor": [[2.49, 0, 0.02], [0, 2.5, 0], [-0.11, 0, 2.52]]}, {"site": "Sc", "mean": 5.71, "tensor": [[5.7, 0, -0.62], [0, 5.66, 0], [0.59, 0, 5.78]]}, {"site": "Ru", "mean": 6.26, "tensor": [[6.33, 0, 0.23], [0, 6.21, 0], [-0.19, 0, 6.25]]}, {"site": "O1", "mean": -2.84, "tensor": [[-3.68, 0, -1.5], [0, -1.72, 0], [-1.58, 0, -3.13]]}, {"site": "O2", "mean": -2.82, "tensor": [[-2.41, 1.02, 0.84], [1.04, -3.36, -1.25], [0.75, -1.2, -2.7]]}], "infrared_active_frequencies_cm-1": [130, 137, 158, 259, 271, 280, 289, 291, 309, 373, 378, 384, 561, 561, 576], "permittivity_that_each_adds": [3.6, 2.91, 1.52, 0.29, 0.05, 3.67, 3.69, 3.11, 0.15, 0.07, 0.16, 0.27, 0.92, 0.96, 0.84], "other_optical_frequencies_cm-1": [55, 64, 129, 132, 137, 180, 389, 401, 409, 574, 577, 800], "highest_polar_longitudinal_frequency_cm-1": 782}, "ground_state": {"method": "r²SCAN", "program": "dft", "energy_above_hull_meV_per_atom": 0, "magnetic_order": "antiferromagnetic"}, "notes_on_the_results": {"notes": ["Of the 22.2 that the ions add to the mean permittivity, 3.69 comes from the vibration at 289 cm⁻¹ (kinetic energy 57% Sc and 39% O), 3.67 from that at 280 cm⁻¹ (56% Sc and 38% O) and 3.60 from that at 130 cm⁻¹ (56% Sr, 25% O and 16% Ru). The polar vibrations' mean frequency, weighted by what each adds and taken over inverse squares, is 196 cm⁻¹.", "The lowest optical vibration's kinetic energy is 100% O, and the highest one's 100% O.", "Where the gap without exact exchange is narrow or closed, as it is here, HSE06's electronic permittivity can be far off.", "The structure's symmetry forbids piezoelectricity.", "For comparison, the crystal was relaxed again and calculated wholly in PBEsol, with a U of 3.5 eV on Ru. Its volume there is 1.5% smaller. Its gap on the k-mesh is then 0.81 eV. That gives a mean electronic permittivity of 6.78 and a static one of 28.9, with the lowest vibration at 63 cm⁻¹. That relaxation, and any run in PBEsol with phonons or Berry phases, count in this record's times, but not in its values.", "The remaining notes are on the crystal's structure and ground state.", "In its magnetic order, a distortion shifts atoms by up to 0.05 Å, which is averaged out in the structure that is given.", "Without a U, the gap in r²SCAN of a compound with moments on an open d shell can be several times too narrow.", "The ground state leaves out spin–orbit coupling, which is strong on Ru, and can change or remove the moments, and with them the order and any gap."]}, "run_times": {"this_property": ["r²SCAN finite-difference Γ-point phonons with their ground state (20 atoms, 96 k-points, spin-polarised): 4.7 min on 16 vCPUs (AMD EPYC).", "r²SCAN single point with Berry-phase polarisation, 31 runs (20 atoms, 245 k-points, spin-polarised): 14 s to 2.3 min each on 16 vCPUs, summing to 25 min.", "HSE06 single point (20 atoms, 36 k-points, spin-polarised): 30 s on 16 vCPUs (AMD EPYC).", "HSE06 DFPT permittivity and Born charges with their ground state (20 atoms, 36 k-points, further k-points of its own for the field's response, spin-polarised): 21 min on 32 vCPUs (Intel Xeon).", "PBEsol+U single point (20 atoms, 36 k-points, spin-polarised): 16 s on 4 vCPUs (AMD EPYC).", "PBEsol+U single point, 2 runs (20 atoms, spin-polarised): 20 s (192 k-points) and 23 s (150 k-points) on 16 vCPUs (AMD EPYC).", "PBEsol+U relaxation (20 atoms, 72 k-points, spin-polarised, 5 steps): 14 s on 16 vCPUs (AMD EPYC).", "PBEsol+U single point with band energies, 2 runs (20 atoms, 150 k-points, spin-polarised): 22 s (bands at 74 k-points) and 34 s (bands at 276 k-points) on 16 vCPUs (AMD EPYC).", "PBEsol+U DFPT Γ-point phonons, permittivity and Born charges with their ground state (20 atoms, 96 k-points, further k-points of its own for the field's response, spin-polarised): 2.3 min on 16 vCPUs (AMD EPYC).", "Together these used 20 vCPU-hours."]}}